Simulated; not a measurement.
{"formula": "MgS", "space_group": "Fm-3m", "property": "relaxed structure and ground state", "method": {"name": "PBEsol", "program": "dft", "in_general": "The crystal is relaxed with density functional theory in a plane-wave PAW code, using PBEsol, a GGA functional, with spin. DFT starts from a learned potential's guess (PET-MAD or PET-OMat) where that lies near the starting structure, and from the starting structure too where the guess goes far. A few collinear magnetic orders are tried wherever a moment survives, and the relaxation keeps the starting symmetry unless such an order lowers it. All this is at 0 K, for perfectly ordered crystals, without zero-point energy, spin–orbit coupling, a Hubbard U or long-range dispersion forces."}, "structure": {"cell": {"a": 5.183}, "sites": [["Mg", "4a", 0, 0, 0], ["S", "4b", 0.5, 0.5, 0.5]], "relaxed_in": "PBEsol", "starting_structure": "a measured one from the Crystallography Open Database", "before_relaxation": {"space_group": "Fm-3m", "cell": {"a": 5.203}, "sites": [["Mg", "4a", 0, 0, 0], ["S", "4b", 0.5, 0.5, 0.5]]}}, "values": {"volume_Å3_per_atom": 17.4, "density_g_per_cm3": 2.69, "formation_energy_eV_per_atom": -1.487, "band_gap_eV": 2.73, "least_direct_gap_eV": 3.69, "magnetic_order": "none"}, "measured": ["Measured at an unlisted temperature: a = 5.203 Å (Wyckoff, Crystal Structures, volume 1, 1963; COD 9008672). The relaxed volume is 1.1% smaller."], "notes_on_the_results": {"notes": ["Relaxed MgS: space group Fm-3m, 2 atoms in the primitive cell, 17.40 Å³ per atom, 2.69 g/cm³", "Neighbours: Mg has 6 S at 2.59 Å [MgS₆ octahedron]. S has 6 Mg at 2.59 Å. The shortest Mg–Mg distance is 3.66 Å.", "Formation energy: −1.487 eV per atom, from hcp Mg (space group P6_3/mmc) and orthorhombic S₈ (space group Fddd).", "Magnetism: no moments survive from a start with parallel spins.", "Band gap (PBEsol): 2.73 eV, indirect, from Γ to X. The least direct gap is 3.69 eV, at Γ."]}, "run_times": {"this_calculation": ["PBEsol single point, 2 runs (2 atoms): 1 s (10×10×10 k-mesh) and 3 s (6×6×6 k-mesh, spin-polarised) on 4 vCPUs.", "PBEsol relaxation (2 atoms, 6×6×6 k-mesh, 4 steps): 1 s on 4 vCPUs (Intel Xeon).", "PBEsol single point with band energies, 4 runs (2 atoms, 7×7×7 k-mesh): from 1 s (bands at 68 k-points) to 1 s (bands at 11 k-points) on 4 vCPUs (AMD EPYC), summing to 4 s.", "Together these used 36 vCPU-seconds."]}}